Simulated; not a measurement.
{"material": "amorphous SiO₂/largely crystalline HfO₂ with an oxide layer of 75% Mo and 25% Tc", "family": "dipole layers between amorphous silica and largely crystalline hafnia", "design": {"dopant": "Tc", "codopant": "Mo", "share": 75}, "added_cations_1e14_per_cm2": {"Mo": 5.44, "Tc": 1.81}, "method": "Learned potentials made this structure. NEP89 quenched the two films, and PET-MAD relaxed them, and then, with every mass set to 25 u, melted the middle of the stack at 5000 K, held it at 3200 K for 4.5 ps, cooled it to 1400 K in 9 ps and then to 100 K, and relaxed it. r²SCAN at 500 eV (PAW, Γ point, dipole correction) then relaxed it for up to 12 steps, towards 0.12 eV/Å. Atoms tagged 0 stayed where the potentials put them, and those tagged 2 moved as one body. The undoped stacks' and crystalline oxides' values were calculated beforehand in the DFT code, with the same PAW files. A threshold shift is the vacuum step of a blank, which is the same stack with a layer of HfO₂, less this stack's. In trials with Tc alone, no chain of bonds joined the silica to the hafnia in 8 of 11 cells. The shift of such a cell is that of two separate faces with the oxide between them, and not of a bonded gate stack.", "check_against_measurements": "This method missed its check: for six elements, differences between mean shifts were 0.32 V off, where 0.25 was allowed and predicting no change gives 0.44. That supports a large change's direction, and not its size. The other quantities are unchecked. No measured shift was compared for Mo. No measured shift was compared for Tc.", "limits": "There is no silicon channel, gate metal or fixed charge, and the layer was put at the interface by hand. The potentials have no explicit long-range electrostatics. PET-MAD's energies favour large dipoles more than r²SCAN's do, so it probably exaggerates differences between layers. The slab's free faces can set its gap. The melt's height is fixed by an assumed volume for each oxide, which the added thickness mostly repeats.", "note": "This is one small glass. Its step scatters from glass to glass by 0.6 to 1.2 V, depending on the layer, so only the mean of many is a prediction. A state's shares are as the DFT code divides it among the atoms, and another division would give other shares.", "zero_of_the_shifts": "The blank only adds HfO₂ to HfO₂, which should shift nothing, yet its vacuum step lies 0.26 ± 0.05 V from that of the stack with no layer, for an unknown cause. So the zero of these shifts is unsure by about that much, and those from the blank were mostly more negative than the measured ones.", "r2SCAN": {"vacuum_step_hafnia_less_silica_eV": -1.385, "slab_gap_eV": 2.119, "highest_filled_state_shares": {"O": 0.95, "Si": 0.02, "Hf": 0.02, "Mo": 0.0, "Tc": 0.0}, "lowest_empty_state_shares": {"O": 0.48, "Si": 0.0, "Hf": 0.03, "Mo": 0.07, "Tc": 0.42}, "threshold_shift_V": -0.311, "largest_force_left_eV_per_angstrom": 0.097, "dopants": {"Mo": {"effective_coordination_number": 3.96, "oxygen_bond_angstrom": 1.782, "share_of_its_oxygens_on_Si": 0.09, "share_of_its_oxygens_on_Hf": 0.45}, "Tc": {"effective_coordination_number": 3.99, "oxygen_bond_angstrom": 1.732, "share_of_its_oxygens_on_Si": 0.22, "share_of_its_oxygens_on_Hf": 0.33}}, "Si_O_Si_bridges": 46, "oxygens_on_one_Si": 4, "O_O_bonds": 0}, "structure_from_the_learned_potentials": {"cell_angstrom": [10.5, 10.5, 31.0], "elements": "O O O O O Si Si O O O O O O O Si O O Si O O O Si Si Si Si O O Si O O O Si O Si O O O O O O O Si O O O Si O Si O O Si Si O O Si O Si O O Si Si O O O Si O Si O O Si O Si O O O O Hf Hf O Hf Hf O O O O O O O O Hf O O Hf Hf O Hf O Hf Hf O O O Hf O Hf Hf O Hf O Hf O O O O Hf O Hf Hf O Hf O Hf O Hf O O O O O O O O O O O O O O O Hf Hf Hf O O O O O O Mo O O Tc O O O O O O O O O O O Mo Mo O O O O Tc O Mo Mo O Mo O O", "tags": "000100001100000111100001011101001111100100100110101111101101001110011110211212212211111222212122211111211222112122121222111211122212112221212112111111111111111111111111111111111", "positions_angstrom": [[8.595, 2.858, 5.112], [7.49, 2.323, 7.423], [4.572, 2.184, 7.707], [4.116, 6.875, 12.148], [8.938, 7.068, 8.364], [7.246, 3.088, 6.014], [4.482, 1.883, 6.118], [7.182, 4.684, 6.296], [7.698, 2.896, 11.359], [3.561, 0.469, 9.631], [0.291, 10.341, 7.777], [3.583, 8.041, 5.661], [9.866, 8.601, 6.071], [5.073, 6.066, 6.225], [10.054, 2.414, 5.715], [9.803, 4.538, 11.541], [1.692, 5.775, 11.933], [4.551, 1.696, 9.252], [3.931, 2.885, 10.11], [5.875, 2.416, 5.434], [7.478, 7.368, 6.262], [3.532, 6.531, 6.265], [8.811, 2.454, 8.345], [4.42, 8.42, 11.776], [6.568, 6.095, 6.799], [8.806, 3.788, 9.206], [1.836, 8.854, 10.125], [3.052, 2.956, 11.454], [2.935, 6.519, 7.785], [3.385, 5.418, 9.961], [10.207, 0.818, 5.377], [3.209, 9.513, 6.248], [3.725, 4.207, 12.266], [0.57, 9.091, 11.15], [0.983, 10.457, 11.972], [4.662, 1.624, 19.863], [9.004, 1.158, 9.262], [2.65, 5.409, 5.451], [6.499, 6.269, 8.42], [6.064, 1.437, 9.786], [4.184, 0.282, 5.873], [2.167, 3.931, 5.992], [0.89, 5.376, 9.477], [8.343, 9.506, 7.89], [10.048, 2.59, 7.325], [7.682, 6.773, 9.444], [5.785, 1.557, 12.411], [9.527, 10.202, 8.787], [7.707, 5.602, 10.576], [0.786, 3.398, 5.288], [3.28, 5.629, 11.589], [2.384, 0.182, 12.712], [9.864, 9.41, 10.12], [4.371, 8.566, 10.154], [0.794, 4.787, 11.006], [2.064, 4.099, 7.626], [3.188, 9.405, 9.432], [3.358, 9.42, 12.489], [1.741, 9.798, 5.653], [8.46, 4.181, 10.725], [8.673, 8.107, 7.095], [3.147, 9.31, 7.85], [0.1, 7.98, 12.166], [5.869, 8.849, 12.283], [7.364, 9.016, 11.692], [3.262, 2.797, 5.587], [2.335, 5.307, 8.697], [7.438, 8.106, 10.342], [7.644, 0.095, 11.388], [6.868, 1.499, 11.193], [8.28, 8.611, 12.96], [0.245, 10.005, 6.187], [3.91, 2.714, 25.821], [2.473, 2.484, 21.802], [6.51, 3.236, 18.233], [1.469, 2.713, 25.881], [8.875, 0.904, 21.742], [2.618, 4.462, 25.456], [9.118, 7.962, 23.867], [3.669, 8.024, 21.781], [0.03, 6.212, 24.357], [9.159, 9.717, 25.817], [0.078, 7.881, 17.397], [8.231, 5.743, 17.378], [2.084, 2.517, 18.78], [1.477, 5.865, 18.471], [5.625, 6.031, 18.37], [9.158, 2.717, 25.82], [6.717, 2.714, 25.874], [2.617, 0.962, 25.455], [6.398, 0.965, 24.056], [4.952, 7.877, 19.974], [7.864, 4.464, 25.448], [3.578, 4.4, 21.799], [1.468, 9.711, 25.88], [0.031, 2.714, 24.351], [9.121, 0.971, 23.863], [0.897, 2.866, 20.557], [3.748, 0.828, 21.766], [4.984, 4.506, 20.402], [6.815, 0.698, 17.125], [3.433, 7.685, 17.251], [2.617, 7.961, 25.457], [7.715, 6.313, 22.004], [8.515, 7.724, 17.755], [5.279, 6.215, 24.347], [6.394, 4.465, 24.057], [7.865, 7.963, 25.449], [5.045, 6.371, 22.17], [6.296, 6.204, 20.526], [3.87, 0.965, 23.869], [2.332, 0.384, 17.111], [6.718, 6.215, 25.873], [3.911, 9.717, 25.827], [8.798, 8.03, 21.658], [3.869, 7.968, 23.87], [1.098, 6.233, 20.63], [7.867, 0.965, 25.447], [1.146, 0.963, 24.066], [0.033, 9.712, 24.35], [10.267, 6.191, 22.203], [8.862, 4.521, 21.765], [8.877, 9.789, 18.171], [5.28, 2.714, 24.348], [10.193, 4.486, 20.25], [7.822, 9.747, 21.601], [10.243, 2.782, 22.234], [1.144, 4.465, 24.07], [1.47, 6.212, 25.888], [3.913, 6.215, 25.824], [10.248, 9.7, 22.252], [6.718, 9.715, 25.875], [10.281, 7.995, 20.261], [4.932, 9.714, 22.173], [9.115, 4.47, 23.865], [3.866, 4.468, 23.867], [9.159, 6.214, 25.828], [7.739, 2.67, 21.879], [1.146, 7.959, 24.068], [1.031, 9.608, 20.67], [5.279, 9.715, 24.351], [6.288, 2.912, 20.455], [5.031, 2.617, 22.184], [6.395, 7.965, 24.058], [10.443, 0.949, 20.325], [9.21, 1.986, 17.468], [2.158, 4.493, 20.423], [3.961, 2.469, 14.673], [1.62, 6.982, 17.156], [2.617, 0.204, 19.893], [3.054, 1.57, 12.261], [9.624, 7.865, 14.044], [0.522, 8.595, 14.651], [2.538, 6.257, 22.08], [7.774, 7.471, 19.658], [6.968, 2.259, 14.954], [5.319, 0.04, 14.851], [1.45, 2.7, 15.814], [2.397, 9.718, 22.15], [4.571, 9.951, 18.232], [5.978, 4.78, 15.894], [1.562, 6.061, 15.762], [8.642, 8.017, 15.55], [4.914, 8.273, 18.179], [2.639, 1.543, 15.68], [4.125, 2.024, 17.077], [7.474, 4.567, 20.218], [7.636, 1.304, 19.795], [9.801, 6.214, 13.979], [8.136, 0.873, 18.117], [2.167, 0.388, 14.329], [6.628, 4.841, 17.441], [5.576, 1.608, 14.249], [1.522, 3.32, 11.059], [3.359, 1.357, 18.552], [6.472, 8.287, 17.342], [2.266, 7.961, 20.23]]}, "structure_after_r2SCAN": {"cell_angstrom": [10.5, 10.5, 31.0], "elements": "O O O O O Si Si O O O O O O O Si O O Si O O O Si Si Si Si O O Si O O O Si O Si O O O O O O O Si O O O Si O Si O O Si Si O O Si O Si O O Si Si O O O Si O Si O O Si O Si O O O O Hf Hf O Hf Hf O O O O O O O O Hf O O Hf Hf O Hf O Hf Hf O O O Hf O Hf Hf O Hf O Hf O O O O Hf O Hf Hf O Hf O Hf O Hf O O O O O O O O O O O O O O O Hf Hf Hf O O O O O O Mo O O Tc O O O O O O O O O O O Mo Mo O O O O Tc O Mo Mo O Mo O O", "tags": "000100001100000111100001011101001111100100100110101111101101001110011110211212212211111222212122211111211222112122121222111211122212112221212112111111111111111111111111111111111", "positions_angstrom": [[8.595, 2.858, 5.112], [7.49, 2.323, 7.423], [4.572, 2.184, 7.707], [4.073, 6.93, 12.13], [8.938, 7.068, 8.364], [7.246, 3.088, 6.014], [4.482, 1.883, 6.118], [7.182, 4.684, 6.296], [7.689, 2.863, 11.3], [3.524, 0.538, 9.604], [0.291, 10.341, 7.777], [3.583, 8.041, 5.661], [9.866, 8.601, 6.071], [5.073, 6.066, 6.225], [10.054, 2.414, 5.715], [9.837, 4.444, 11.521], [1.68, 5.742, 11.935], [4.593, 1.699, 9.246], [4.102, 2.91, 10.158], [5.875, 2.416, 5.434], [7.478, 7.368, 6.262], [3.532, 6.531, 6.265], [8.811, 2.454, 8.345], [4.456, 8.467, 11.802], [6.568, 6.095, 6.799], [8.815, 3.8, 9.183], [1.887, 8.908, 10.14], [3.133, 2.986, 11.439], [2.935, 6.519, 7.785], [3.381, 5.426, 9.962], [10.207, 0.818, 5.377], [3.209, 9.513, 6.248], [3.752, 4.251, 12.267], [0.632, 9.154, 11.146], [1.031, 10.462, 12.061], [5.268, 1.984, 19.801], [8.997, 1.158, 9.264], [2.65, 5.409, 5.451], [6.499, 6.269, 8.42], [6.092, 1.318, 9.754], [4.184, 0.282, 5.873], [2.167, 3.931, 5.992], [0.888, 5.384, 9.473], [8.343, 9.506, 7.89], [10.048, 2.59, 7.325], [7.69, 6.764, 9.441], [5.802, 1.523, 12.374], [9.527, 10.202, 8.787], [7.755, 5.597, 10.578], [0.786, 3.398, 5.288], [3.271, 5.657, 11.589], [2.445, 0.236, 12.78], [9.906, 9.455, 10.14], [4.42, 8.673, 10.185], [0.817, 4.749, 10.984], [2.064, 4.099, 7.626], [3.224, 9.461, 9.427], [3.436, 9.485, 12.555], [1.741, 9.798, 5.653], [8.473, 4.158, 10.708], [8.673, 8.107, 7.095], [3.147, 9.31, 7.85], [0.195, 7.977, 12.115], [5.927, 8.797, 12.331], [7.417, 8.967, 11.717], [3.262, 2.797, 5.587], [2.335, 5.307, 8.697], [7.449, 8.098, 10.336], [7.682, 0.056, 11.426], [6.895, 1.441, 11.158], [8.389, 8.505, 12.919], [0.245, 10.005, 6.187], [4.464, 3.114, 25.781], [3.062, 2.888, 21.769], [6.994, 3.602, 18.179], [2.023, 3.113, 25.842], [9.468, 1.294, 21.693], [3.172, 4.862, 25.416], [9.672, 8.362, 23.827], [4.242, 8.418, 21.741], [0.584, 6.612, 24.317], [9.713, 10.117, 25.777], [0.529, 8.136, 17.258], [8.684, 6.072, 17.272], [2.72, 2.94, 18.761], [1.991, 6.233, 18.443], [6.098, 6.388, 18.295], [9.712, 3.116, 25.78], [7.271, 3.114, 25.834], [3.171, 1.362, 25.415], [6.952, 1.365, 24.016], [5.514, 8.244, 19.924], [8.418, 4.864, 25.408], [4.17, 4.812, 21.759], [2.022, 10.11, 25.84], [0.585, 3.114, 24.311], [9.675, 1.37, 23.824], [1.503, 3.262, 20.523], [4.326, 1.229, 21.728], [5.569, 4.892, 20.357], [7.246, 1.052, 17.081], [3.892, 8.014, 17.191], [3.171, 8.361, 25.417], [8.282, 6.712, 21.942], [8.98, 8.052, 17.618], [5.833, 6.614, 24.307], [6.948, 4.865, 24.018], [8.419, 8.363, 25.409], [5.613, 6.753, 22.121], [6.876, 6.587, 20.468], [4.424, 1.365, 23.83], [2.718, 0.683, 17.226], [7.272, 6.615, 25.833], [4.465, 10.117, 25.787], [9.375, 8.425, 21.611], [4.423, 8.368, 23.83], [1.671, 6.637, 20.601], [8.421, 1.365, 25.407], [1.7, 1.363, 24.026], [0.587, 10.112, 24.31], [10.829, 6.589, 22.162], [9.44, 4.91, 21.712], [9.365, 10.137, 18.043], [5.834, 3.114, 24.308], [10.779, 4.873, 20.216], [8.406, 10.147, 21.522], [10.826, 3.183, 22.191], [1.698, 4.865, 24.03], [2.024, 6.612, 25.848], [4.467, 6.614, 25.784], [10.816, 10.098, 22.212], [7.272, 10.115, 25.835], [10.866, 8.39, 20.23], [5.502, 10.112, 22.125], [9.669, 4.87, 23.825], [4.42, 4.868, 23.827], [9.713, 6.613, 25.789], [8.329, 3.041, 21.803], [1.7, 8.358, 24.028], [1.609, 10.006, 20.64], [5.833, 10.115, 24.312], [6.867, 3.296, 20.396], [5.617, 3.012, 22.135], [6.949, 8.365, 24.018], [11.027, 1.349, 20.276], [9.652, 2.322, 17.284], [2.748, 4.903, 20.395], [4.106, 2.632, 14.575], [2.101, 7.265, 17.066], [3.176, 0.631, 19.895], [3.09, 1.607, 12.253], [9.872, 7.895, 13.959], [0.853, 8.524, 14.491], [3.1, 6.668, 22.049], [8.336, 7.836, 19.566], [7.134, 2.468, 14.762], [5.503, 0.228, 14.962], [1.711, 2.85, 15.886], [2.969, 10.108, 22.117], [5.025, 10.286, 18.217], [6.409, 5.083, 15.819], [2.068, 6.242, 15.745], [8.974, 8.285, 15.482], [5.373, 8.612, 18.13], [2.884, 1.689, 15.691], [4.538, 2.214, 16.923], [8.055, 4.948, 20.163], [8.219, 1.676, 19.687], [9.948, 6.238, 14.048], [8.619, 1.217, 18.0], [2.286, 0.51, 14.397], [7.076, 5.192, 17.354], [5.714, 1.741, 14.208], [1.612, 3.317, 10.977], [3.939, 1.718, 18.521], [6.916, 8.648, 17.291], [2.853, 8.363, 20.183]]}, "run_times": ["melt and quench of 2 cells with the learned potential PET-MAD, 64 runs (177 atoms): 2,484 to 8,202 s each on 4 vCPUs (AMD EPYC, Intel Xeon).", "r²SCAN relaxation, 128 runs (177 atoms): 149 to 1,150 s each on 16 vCPUs (AMD EPYC, Intel Xeon).", "HSE06 single point, 4 runs (177 atoms): 838 to 1,922 s each on 16 vCPUs (AMD EPYC, Intel Xeon)."]}